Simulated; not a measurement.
{"step": "CH2C(O)CHC(C)O* → CH2C(CH)O* + CCO*", "face": "Ru(10-11)", "about": "Part of a network of reactions for the thermal atomic layer deposition of Ru on itself. The slab was cut from the crystal at rev-vdW-DF2's lattice (a = 2.711, c = 4.276 Å), and is 6.5 Å thick, with its lowest 50% of atoms held. In rev-vdW-DF2 its surface energy is 10% above that of the lowest face that was tried, (0001). In rev-vdW-DF2's tests of this slab with Cl, CO and an adatom, a finer k-mesh than the energies' moved an energy of adsorption by up to 0.02 eV (1.0%), a wider cell (where the site was the same) by 0.008 eV (0.4%), and more held layers by 0.09 eV (4.8%), where the percentages are of those energies' mean size.", "method": "Plane-wave PAW DFT in our DFT code. rev-vdW-DF2 made the structures and vibrations, from starts that learned potentials proposed, and r²SCAN+rVV10, optB88-vdW and RPBE are single points on those structures. optB88-vdW is close kin to rev-vdW-DF2, so their agreement shows little, and RPBE has no dispersion, so it binds large fragments too weakly. A star marks what is adsorbed. Each fragment is alone in its cell on a clean face, where a film that grows is crowded and rough. Energies are electronic, with no zero-point energy unless they say so. The slab is Ru56, with its lowest 28 atoms held, in a cell of 0.93 nm² by 22.5 Å, with a dipole correction. Its k-mesh is 2×2 shifted for structures and 3×3 for energies, which are extrapolated from a Gaussian smearing of 0.2 eV. Each energy had a search for lower electronic states. rev-vdW-DF2's also tested for a magnet, and the other methods have spin only where it found one. Wavenumbers are with the slab held still, so by the reduced mass the stretch of a bond to one of its atoms is too low, by up to about half where that atom is much the lighter. Reactants and products are each at their lowest found, and apart, from runs that aren't among those timed here. Atoms count as bonded within 1.22 times the sum of their covalent radii plus 0.1 Å, and hollows of different stacking aren't told apart.", "search": "The learned potential PET-MAD began 18 scans and 40 guesses with the bonds half made, and refined the lowest, which it also tried at 24 other places. Another learned potential climbed from 32 copies of the lowest tops. DFT tried 3 of the lowest paths, and a lower one may exist. Moves between sites and conformers are taken to be faster than the step. One calculator jumped between all these structures, which is the likely cause of any warning on its trajectory's energy.", "known_errors": ["Against 15 barriers of small molecules on Ru, Rh, Ir and NiAl, derived from measurements (three are those of functionals that match molecular beams, one of them RPBE), the mean absolute error was 0.41 eV (46% of the mean size) in rev-vdW-DF2, 0.50 (55%) in r²SCAN+rVV10, 0.35 (39%) in optB88-vdW and 0.16 (18%) in RPBE. On average rev-vdW-DF2 put the 7 from the gas 0.56 eV (77%) too low, the 5 splittings on the surface 0.29 eV (31%) too low and the 3 recombinations 0.28 eV (22%) too high. In rev-vdW-DF2, 29 differences between them of over 0.2 eV (0.87 on average) were 58% off, and 86% had the right sign. So rev-vdW-DF2 missed our pass mark (0.2 eV and 25%, with differences under 50% off and 85% right in sign). RPBE met it. Trends between faces are barely tested. No measured case had a halogen, a precursor or a large ligand, or was on Mo or a silicide.", "A random 162 steps were searched again on PET-MAD alone, about three times as hard and from another seed. In rev-vdW-DF2 its top was over 0.1 eV lower (about 14% of a typical barrier) in 24, and that much higher in 11. Only 10 of the lower ones were converged saddles that lead to the products, and those were at most 0.5 eV lower.", "As a test of the program alone, VASP made r²SCAN+rVV10 single points on the same structures for 1099 steps of smaller fragments without spin. Its barriers differed from our DFT code's by a mean 0.004 eV (0.6% of their mean size), and by at most 0.03."], "outcome": "The top is a saddle that was converged on DFT's forces, with a negative curvature along its mode. DFT relaxations from its two sides gave the structures before and after it. Those could stop at 0.05 eV/Å, so either may be a shelf and no true minimum.", "top_above_the_reactants_eV": {"rev-vdW-DF2": 1.1, "r²SCAN+rVV10": 1.29, "optB88-vdW": 1.06, "RPBE": 0.83, "range": "0.46 eV, 43% of their mean size (0.23 eV without RPBE)"}, "reaction_energy_eV": {"rev-vdW-DF2": 0.07, "r²SCAN+rVV10": 0.18, "optB88-vdW": -0.02, "RPBE": -0.39, "range": "0.57 eV, 345% of their mean size (0.20 eV without RPBE)", "signs": "differ, but only by RPBE's"}, "rates": {"about": "By transition-state theory, at kT/h over the highest in free energy of the top and the two sides, with no tunnelling, diffusion or count of equivalent paths. Where two fragments meet, a constant is per site, and is to be multiplied by both coverages. The adsorbate's atoms vibrate harmonically on a rigid slab, with imaginary modes and those under 50 cm⁻¹ raised to that, which understates the entropy of what is loosely bound.", "°C": [200, 300, 400], "forward": {"rev-vdW-DF2_zero_point_change_to_the_top_eV": -0.1, "rev-vdW-DF2_prefactor_over_the_top_at_300_°C_per_s": "8.0e+13", "log10_rate_constant_per_s": {"rev-vdW-DF2": [3.1, 5.1, 6.5], "r²SCAN+rVV10": [1.1, 3.4, 5.1], "optB88-vdW": [3.5, 5.4, 6.8], "RPBE": [6.0, 7.5, 8.5], "range": [4.9, 4.1, 3.4], "range_without_RPBE": [2.4, 2.0, 1.7]}}, "backward": {"rev-vdW-DF2_zero_point_change_to_the_top_eV": -0.02, "rev-vdW-DF2_prefactor_over_the_top_at_300_°C_per_s": "2.2e+12", "log10_rate_constant_per_s": {"rev-vdW-DF2": [1.6, 3.5, 4.8], "r²SCAN+rVV10": [0.8, 2.8, 4.2], "optB88-vdW": [1.1, 3.0, 4.4], "RPBE": [-0.4, 1.8, 3.4], "range": [2.0, 1.7, 1.4], "range_without_RPBE": [0.8, 0.7, 0.6]}}}, "in_rev-vdW-DF2": {"apart": {"CH2C(O)CHC(C)O*": "C to 4 Ru; C to 1 Ru (×4); O to 2 Ru (×2)", "CH2C(CH)O*": "C to 2 Ru; C to 1 Ru (×2); O to 2 Ru", "CCO*": "C to 4 Ru"}, "along_the_path": {"before": {"eV_against_the_top_on_the_structures_mesh": -0.89, "parting_C2–C4_Å": 1.51, "bonded": "C to 4 Ru; C to 1 Ru (×3); O to 2 Ru"}, "top": {"eV_against_the_top_on_the_structures_mesh": 0.0, "parting_C2–C4_Å": 2.11, "bonded": "C to 4 Ru; C to 2 Ru; C to 1 Ru (×2); O to 2 Ru"}, "after": {"eV_against_the_top_on_the_structures_mesh": -0.59, "parting_C2–C4_Å": 3.03, "bonded": "C to 4 Ru; C to 2 Ru; C to 1 Ru (×2); O to 2 Ru"}}, "at_the_top": {"bonds_to_the_slab_Å": {"C1–Ru(s)": [2.13, 2.13, 2.13, 2.2], "C4–Ru(s)": [2.06, 2.49], "C6–Ru(s)": [2.22], "C7–Ru(s)": [2.23], "O10–Ru(s)": [2.09, 2.21]}, "own_bonds_Å": {"C1–C2": 1.41, "C2–O3": 1.18, "C4–C6": 1.46, "C6–C7": 1.43, "C6–O10": 1.39}, "bader_charge_e": -1.41, "bader_charges_e": {"C1": -0.48, "C2": 0.98, "O3": -1.06, "C4": -0.33, "C6": 0.41, "C7": -0.13, "O10": -0.98}, "work_function_eV": {"clean": 5.2, "with_it": 5.11}, "d_band_centre_of_the_bonded_atoms_when_clean_eV": -1.38, "largest_move_of_a_slab_atom_Å": 0.12, "wavenumbers_cm-1": "491i 63 114 160 200 264 291 329 356 379 404 495 513 554 566 606 681 716 786 883 928 1000 1035 1151 1280 1409 1881 2985 3013 3099", "structure_Å": "C1 0.00 0.00 0.89; C2 0.49 0.34 2.17; O3 0.59 0.12 3.32; C4 1.57 2.06 1.60; H5 2.35 1.89 2.36; C6 0.64 3.17 1.70; C7 1.06 4.50 2.01; H8 0.30 5.23 2.31; H9 2.04 4.62 2.48; O10 -0.73 2.93 1.57; Ru(s) 1.24 1.36 -0.31; Ru(s) 1.22 -1.31 -0.25; Ru(s) -1.43 -1.34 0.05; Ru(s) -1.41 1.40 0.12; Ru(s) 3.41 2.72 0.05; Ru(s) 1.20 4.18 -0.19; Ru(s) -1.48 4.17 0.06"}}, "run_times": ["a search for a fragment's poses with the learned potential PET-MAD (66 atoms): 583 s on 16 vCPUs (Intel Xeon).", "a search for a step's saddles with the learned potential PET-MAD (66 atoms): 743 s on 16 vCPUs (AMD EPYC).", "rev-vdW-DF2 search for a saddle and its ends in our DFT code, with the learned potential PET-MAD choosing the steps (66 atoms): 527 s on 16 vCPUs (AMD EPYC).", "rev-vdW-DF2 relaxation of a slab in our DFT code (56 atoms): 27 s on 16 vCPUs (AMD EPYC).", "rev-vdW-DF2 single point on a slab in our DFT code, with a search for lower electronic states, 3 runs (56 to 66 atoms): 19 to 218 s each on 16 vCPUs (AMD EPYC).", "r²SCAN+rVV10 single point on a slab in our DFT code, with a search for lower electronic states, 2 runs (56 to 66 atoms): 134 to 151 s each on 16 vCPUs (AMD EPYC).", "optB88-vdW single point on a slab in our DFT code, with a search for lower electronic states, 2 runs (56 to 66 atoms): 45 to 63 s each on 16 vCPUs (AMD EPYC).", "RPBE single point on a slab in our DFT code, with a search for lower electronic states, 2 runs (56 to 66 atoms): 65 to 100 s each on 16 vCPUs (Intel Xeon).", "searches for saddles and their ends with a learned potential, and not DFT (66 atoms): 9 s on one shared H100.", "rev-vdW-DF2 force constants of an adsorbate by finite differences in our DFT code, 2 runs (66 atoms): 327 to 372 s each on 16 vCPUs (AMD EPYC)."]}